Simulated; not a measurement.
{"formula": "ZnMo2O7", "space_group": "P2_1", "property": "band gap", "method": {"name": "HSE06, without phonons or spin–orbit coupling, but for the values that name the coupling", "program": "dft", "known_error": "In our tests on 35 oxides of early transition metals to which it gave over 4 eV, HSE06's gap was always wider than the measured one, mostly an edge of absorption, by 1.0 eV on average."}, "notes": ["Coordinates of k are in the reciprocal axes of the conventional cell."], "caution": "The crystal's structure or ground state is in some doubt; see the notes after the results.", "values": {"band_gap_eV": 4.85, "gap_type": "direct", "valence_top_at": "zone-boundary point k = (0.5, 0, 0)", "conduction_bottom_at": "zone-boundary point k = (0.5, 0, 0)", "least_direct_gap_eV": 4.85, "band_gap_with_spin_orbit_eV": 4.83}, "structure": {"cell": {"a": 5.3, "b": 8.853, "c": 7.754, "beta": 84.66}, "sites": [["Zn", "2a", 0.1483, 0, 0.4005], ["Mo", "2a", 0.3242, 0.476, 0.8881], ["Mo", "2a", 0.3854, 0.6163, 0.3374], ["O", "2a", 0.0241, 0.5057, 0.818], ["O", "2a", 0.1964, 0.4897, 0.4641], ["O", "2a", 0.2551, 0.7885, 0.41], ["O", "2a", 0.3096, 0.0887, 0.6004], ["O", "2a", 0.4025, 0.2865, 0.8656], ["O", "2a", 0.3252, 0.5358, 0.1174], ["O", "2a", 0.4564, 0.0777, 0.2461]], "relaxed_in": "r²SCAN", "starting_structure": "a calculated one from the Alexandria database"}, "ground_state": {"method": "r²SCAN", "program": "dft", "energy_above_hull_meV_per_atom": 52, "band_gap_eV": 3.66, "magnetic_order": "none"}, "notes_on_the_results": {"notes": ["The gap with spin–orbit coupling is HSE06's, less the 0.02 eV that the coupling takes from the gap in r²SCAN on this structure.", "The remaining notes are on the crystal's structure and ground state.", "The crystal's relaxation moved far from the starting structure."]}, "run_times": {"this_property": ["HSE06 single point with band energies (20 atoms, 20 k-points, bands at 4 k-points): 1.7 min on 16 vCPUs (AMD EPYC).", "r²SCAN+SOC single point with band energies (20 atoms, 36 k-points, with a search for the band edges over many further k-points): 9.6 min on 16 vCPUs (AMD EPYC).", "Together these used 3.0 vCPU-hours.", "Of these, the runs added for a study of the band edges with spin–orbit coupling (methods run: r²SCAN+SOC) used 2.6 vCPU-hours.", "A calculation may also rest on runs that weren't added for it."]}}